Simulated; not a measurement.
{"formula": "HfZrGa2", "space_group": "I4_1md", "property": "electric field gradients and quadrupole couplings", "method": {"name": "r²SCAN", "program": "dft", "known_error": "In our tests on 74 crystals, 83 quadrupole couplings of various elements lay typically 10% from the measured ones, and within 25% four times in five, though small ones can be far off."}, "notes": ["The gradients are for atoms at rest. Vzz is the tensor's principal value of largest size. A coupling is the size of eQVzz/h, for the isotope's tabulated quadrupole moment Q (Stone, IAEA, INDC(NDS)-0833, 2021). A site's number counts its element's sites in the structure's order.", "Spin–orbit coupling is left out, which can move the gradients at and beside Hf. In our tests it moved some heavy elements' by next to nothing, and Bi's in Bi₂Se₃ by over half."], "caution": "Some of these results are doubtful; see the notes after them.", "structure": {"cell": {"a": 3.847, "c": 20.332}, "sites": [["Hf", "4a", 0, 0, 0], ["Zr", "4a", 0, 0, 0.3948], ["Ga", "4a", 0, 0, 0.5325], ["Ga", "4a", 0, 0, 0.8622]], "relaxed_in": "r²SCAN", "starting_structure": "a calculated one from the Open Quantum Materials Database"}, "values": {"sites": {"Hf": {"Vzz_1e21_V_per_m2": -5.9, "asymmetry": 0.11, "isotope": "177Hf", "quadrupole_coupling_size_MHz": 481, "highest_NQR_line_MHz": 103}, "Zr": {"Vzz_1e21_V_per_m2": -1.87, "asymmetry": 0.34, "isotope": "91Zr", "quadrupole_coupling_size_MHz": 7.98, "highest_NQR_line_MHz": 2.34}, "Ga1": {"Vzz_1e21_V_per_m2": 2.71, "asymmetry": 0.91, "Vzz_axis": "at right angles to c", "isotope": "69Ga", "quadrupole_coupling_size_MHz": 11.2, "highest_NQR_line_MHz": 6.32}, "Ga2": {"Vzz_1e21_V_per_m2": -2.53, "asymmetry": 0.86, "Vzz_axis": "at right angles to c", "isotope": "69Ga", "quadrupole_coupling_size_MHz": 10.5, "highest_NQR_line_MHz": 5.84}}}, "ground_state": {"method": "r²SCAN", "program": "dft", "energy_above_hull_meV_per_atom": 0, "magnetic_order": "none"}, "notes_on_the_results": {"notes": ["By Löwdin's projections, Ga1's p orbital along the axis of Vzz holds 0.79 electrons, and the two across it 0.89 each on average; Ga2's p orbital along the axis of Vzz holds 0.91 electrons, and the two across it 0.83 each on average. These counts move charge from anions to cations, so they compare only between sites with like neighbours, and to about 0.03 electron. In our tests an imbalance of under 0.2 electron followed the gradient poorly.", "At Hf and Zr, a coarser mesh of k-points may change the gradient by up to a quarter, or by 0.04 × 10²¹ V/m² where it is small.", "Where the asymmetry is near 1, Vzz's sign and axis say little."]}, "run_times": {"this_property": ["r²SCAN single point with electric field gradients (8 atoms, 2,700 k-points): 22 s on 16 vCPUs (AMD EPYC).", "r²SCAN single point with electric field gradients (8 atoms, 1,600 k-points): 40 s on 4 vCPUs (AMD EPYC).", "r²SCAN single point (8 atoms, 675 k-points): 55 s on 4 vCPUs (Intel Xeon).", "Together these used 12 vCPU-minutes."]}}